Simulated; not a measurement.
{"formula": "ZrSnF6", "space_group": "P2/c", "property": "point defect", "of": {"defect": "Sn on Zr's site"}, "method": {"name": "r²SCAN+rVV10 supercell at one k-point, searched from several starting structures in PBEsol, relaxed in VASP, given its energies by single points in our DFT code, corrected for its size, and set against HSE06's band edges", "program": "VASP 6.6.1 for the supercells' structures, with our DFT code for their energies, our DFT code for the band edges and the permittivity, and pydefect 0.10.1 for the correction", "known_error": "This sort of defect wasn't checked systematically, but donors' levels deeper than 0.1 eV were 0.4 eV from measured ones on average, and anion vacancies' 0.6 eV; formation energies were 0.5 eV off for Schottky and Frenkel pairs, nearly all in halides, and a like calculation of neutral oxygen vacancies was 0.8 eV off. All those tests but the oxygen vacancies' had VASP's energies for the supercells, and not our DFT code's. The cells weren't relaxed again in our DFT code, which would usually change the energies only slightly. A capture's relaxation and emission peak are more sensitive to that."}, "notes": ["Charges from +2 to −2 were calculated, in a supercell of 96 atoms whose images lie 10.3 Å apart. There, at one mean-value k-point, away from Γ, VASP relaxed 18 defect structures with PBEsol, and then, with r²SCAN+rVV10, the best at each charge that the defect held. A relaxation stops, often at its first step in the second functional, once it is predicted to gain under 4 meV more in the first or 8 meV in the second, and that gain is counted. One that runs out of steps may have up to 50 meV left. The size correction (after Kumagai and Oba) uses a static permittivity of 10 to 26 by axis.", "An electron that might trap itself beside it wasn't sought. This Sn has no valence electron left to give once the defect's charge is 0, so at +2 the further holes are on the host's atoms. Only the nearest neighbours are listed, so longer bonds may be left out. HSE06 often makes so wide a gap too narrow, by a few tenths of an eV or, in the widest, by over 2 eV, so levels may lie further from one edge or both than is given, and one just inside the true gap may be missed. The edges' error also passes into the formation energies of charged states, and of those with a shallow or localised carrier.", "The remaining notes are on the crystal's structure and ground state.", "The gap of a halide in r²SCAN+rVV10 is typically 25 to 35% too narrow, by our tests."], "caution": "Some of these results are doubtful; see the notes after them.", "structure": {"cell": {"a": 6.614, "b": 5.128, "c": 7.319, "beta": 120.01}, "sites": [["Zr", "2e", 0, 0.02, 0.25], ["Sn", "2f", 0.5, 0.5294, 0.25], ["F", "4g", 0.1074, 0.1955, 0.0262], ["F", "4g", 0.2351, 0.3075, 0.4157], ["F", "4g", 0.3083, 0.1689, 0.8099]], "relaxed_in": "r²SCAN+rVV10", "starting_structure": "a measured one from the Crystallography Open Database"}, "values": {"host_band_gap_eV": 5.03, "stable_charges": [0, -2], "further_charges_may_be_stable": true, "transition_levels": [{"charges": "0/-2", "above_valence_band_eV": 2.86, "below_conduction_band_eV": 2.17}], "formation_energy_with_fermi_level_at_valence_band_top_eV": {"0": 0.53, "-1": 3.88, "-2": 6.26}, "formation_energy_with_fermi_level_in_mid_gap_eV": 0.53, "growth_for_these_energies": {"favours_the_defect": "most", "chemical_potentials_from_elements_at_0_K_eV": {"Sn": -0.69, "Zr": -7.08}, "in_equilibrium_with": ["solid ZrF₄ from the Materials Project", "solid Sn₃F₈ from the Materials Project"]}, "opposite_growth": {"chemical_potentials_from_elements_at_0_K_eV": {"Sn": 0.0, "Zr": -5.71}, "in_equilibrium_with": ["elemental Sn", "solid ZrF₄ from the Materials Project"], "adds_to_formation_energy_eV": 0.68}, "capture_of_a_carrier": {"charge_before": -1, "captures": "electron", "zero_phonon_line_eV": 2.65, "relaxation_energy_eV": 1.73, "mean_phonon_energy_meV": 48, "huang_rhys_factor": 35.8, "classical_barrier_to_nonradiative_capture_eV": 0.12, "emission_peak_if_radiative_eV": 0.93, "emission_width_at_300_K_eV": 0.79}}, "ground_state": {"method": "r²SCAN+rVV10", "program": "our DFT code", "energy_above_hull_meV_per_atom": 0, "magnetic_order": "none"}, "notes_on_the_results": {"notes": ["Aligned by the mean electrostatic potential, HSE06's valence-band top lies 0.45 eV below r²SCAN+rVV10's, and its conduction-band bottom 0.35 eV above r²SCAN+rVV10's, whose gap is 4.23 eV with the supercell's settings. These values leave out spin–orbit coupling, which narrows the ground state's gap by 0.04 eV. Unless it is said below, a deep level stays put while those edges move, so its depth changes by that edge's shift.", "The formation energies and levels are from single points in our DFT code with r²SCAN+rVV10, at the same k-point, on the structures that VASP relaxed: the perfect cell's and the defect's at charges of +2, +1, 0, −1 and −2, and also as the trapped hole distorts it. The elements' energies are our DFT code's too, as the chemical potentials are. The structures, the spins, the orbitals that decide which states count and the relaxation that follows a capture are VASP's. So are r²SCAN's own gap and band edges above, and the energy by which the perfect crystal traps a carrier, which therefore compares only roughly with the energies here.", "The charges' crossing (+2/0) lies 0.86 eV above the valence-band top. The level (0/−2) takes more than one electron at once (negative U), and there the charge −1 lies 0.49 eV higher.", "At a charge of 0, it has 8 F at 2.01 to 2.29 Å, where Zr had 8 F at 2.04 to 2.27 Å. At a charge of +2, it has 8 F at 1.99 to 2.30 Å, where Zr had 8 F at 2.04 to 2.27 Å, and one F atom has moved 2.2 Å towards the defect's site. At a charge of −2, it has 8 F at 2.33 to 2.54 Å, where Zr had 8 F at 2.04 to 2.27 Å. At a charge of +1 the defect has the localised hole. 59% of its orbital is on one Sn. The Sn's 4 bonds to F, of 2.20 to 2.35 Å, shorten by between 0.14 and 0.20 Å.", "At a charge of −1 the defect can capture an electron from the conduction-band bottom, which frees 2.65 eV. The atoms then move, by 3.4 amu^½ Å in mass-weighted distance, and give 1.73 eV to phonons, so the emission peaks at 0.93 eV. Of that relaxation, 0.49 eV is the correction for the cell's size, mostly for the ions' polarisation beyond it. The motion and its forces are only those within the cell. By the forces that set off that motion, the phonons' mean energy is 48 meV, and so the Huang–Rhys factor is 36. That makes the band 0.68 eV wide at half its height in the cold, and 0.79 eV at 300 K. The two states' parabolas cross 0.12 eV up, which is the classical barrier to capture without light. Any error in HSE06's gap passes into these energies. This capture is at the level (−1/−2), 2.38 eV above the valence-band top and 2.65 eV below the conduction-band bottom. That isn't among the levels above, since the state at a charge of −1 misses being stable by 0.49 eV where it comes nearest. In that state, with one unpaired electron and 51% of the atoms' spin on one Sn, it has 8 F at 2.20 to 2.40 Å, where Zr had 8 F at 2.04 to 2.27 Å. Stiff modes rule the phonons' mean energy, so the Huang–Rhys factor is a lower bound. The electron is taken from its band's edge, though by this method it first traps itself in this crystal, by 1.06 eV, which would lower the zero-phonon line by as much. In our tests in GaN, this method's emission peaks were 0.15 to 0.9 eV too low.", "A hole traps itself beside it by 1.17 eV, and in the perfect crystal by 1.16 eV, both by VASP, so the defect hardly binds it, and the energy and levels at a charge of +1 aren't counted. Whether a charge more positive than 0 is stable isn't known, since that turns on an energy that this method can't give.", "These numbers aren't settled, and are only for information. With the Fermi level at the valence-band top, the formation energy came out at −1.19 eV at a charge of +2 and −0.67 eV at +1. A localised carrier's energy is from an orbital of the distorted cell without it, and moves with its band edge from r²SCAN to HSE06. Counted from the valence-band top, the runs put the level (+2/+1) at 0.52 eV and the level (+1/0) at 1.20 eV.", "F₂ is taken as no richer than at 1000 K and 1 bar, and all else is at 0 K. With the Fermi level less than 1.90 eV below the conduction-band bottom its energy is below zero, so it would form until it had pushed the Fermi level back.", "The remaining notes are on the crystal's structure and ground state.", "Only estimates put some other structures of this formula higher, so one may still be lower. They rest partly on a stored DFT result in our DFT code's r²SCAN, shifted by a fit to the scale of our DFT code's r²SCAN+rVV10, and partly on a structure that a learned potential relaxed, and DFT didn't."]}, "run_times": {"this_property": ["Our DFT code, r²SCAN single point (16 atoms, 48 k-points): 8 s on 4 vCPUs (AMD EPYC).", "Our DFT code, r²SCAN single point (16 atoms, 180 k-points): 6 s on 16 vCPUs (AMD EPYC).", "Our DFT code, r²SCAN single point with band energies (16 atoms, 48 k-points, bands at 103 k-points): 12 s on 16 vCPUs (Intel Xeon).", "Our DFT code, r²SCAN single point with band energies, 2 runs (16 atoms, 48 k-points): 11 s (bands at 18 k-points) and 12 s (bands at 33 k-points) on 4 vCPUs (AMD EPYC).", "Our DFT code, HSE06 single point with band energies (16 atoms, 30 k-points, bands at 2 k-points): 53 s on 16 vCPUs (AMD EPYC).", "Our DFT code, r²SCAN single point with band energies (16 atoms, 96 k-points, bands at 4 k-points): 9 s on 4 vCPUs (AMD EPYC).", "Our DFT code, r²SCAN DFPT Γ-point phonons, permittivity and Born charges with their ground state (16 atoms, 48 k-points, further k-points of its own for the field's response): 30 s on 16 vCPUs (AMD EPYC).", "pydefect, finite-size charge corrections, 27 runs: 2 to 4 s each on 4 vCPUs, summing to 58 s.", "Our DFT code, r²SCAN+rVV10 single point, 7 runs (96 atoms, 1 k-point): from 43 s to 4.2 min (spin-polarised, charged cell) on 4 vCPUs (Intel Xeon), summing to 15 min.", "Our DFT code, r²SCAN+rVV10 single point with band energies, 2 runs (16 atoms, 96 k-points): 13 s (bands at 16 k-points) and 24 s (bands at 4 k-points) on 4 vCPUs (Intel Xeon).", "Its runs, timed or not, include those on the perfect crystal, and any on an element, but not those behind its hull of competing phases."]}}